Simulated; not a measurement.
{"formula": "Ti2Al4C5", "space_group": "R-3m", "property": "relaxed structure and formation energy", "method": {"name": "r²SCAN", "program": "dft", "known_error": "On alloys and other crystals with few anions or none in our tests, it missed measured formation enthalpies by 0.05 eV per atom and volumes by 1.5% on average. Its competing phases and elements may have used any of our builds. Put on one zero, their energies agreed within 0.13 meV per atom in nine of ten, but about one magnetic run in fifty ended in another state."}, "notes": ["A learned potential took the relaxation's first steps, and DFT finished it. No distortion of lower symmetry was looked for, except any that an order of spins or orbitals brings, so the crystal may be unstable against one.", "The hull is built from a list of measured and predicted phases of these elements, in the same method. Most of those were relaxed by a learned potential and then loosely by DFT, which in a few left the potential's cell as it was.", "In our tests the cohesive energies of 22 transition metals missed by 0.4 eV per atom on average, and a compound carries its elements' errors in proportion.", "The states at the Fermi level are averaged over about 0.1 eV.", "A label such as Al1 counts that element's sites, in the structure's order.", "The formation energy is relative to ω-Ti (lower in r²SCAN than its usual form), fcc Al and graphite.", "Our list of phases has no other structure of this formula, so none was compared."], "values": {"formation_energy_eV_per_atom": -0.423, "energy_above_hull_meV_per_atom": 74, "cohesive_energy_eV_per_atom": 6.04, "band_gap_eV": 0.0, "states_at_fermi_level_per_eV_per_atom": 0.18, "unenhanced_sommerfeld_coefficient_mJ_per_K2_per_mol_of_atoms": 0.42, "density_g_per_cm3": 3.64, "volume_Å3_per_atom": 10.93, "magnetic_order": "none", "dimensions_of_bonding": 3, "is_polar": false, "nearest_neighbours_Å": {"Al–C": 1.9, "Ti–C": 2.23}, "neighbours": {"Ti": "6 C (3 at 2.23 and 3 at 2.26 Å), 3 Al at 2.87 Å and 9 Ti (3 at 3.07 and 6 at 3.24 Å) [TiC₆ octahedron]", "Al1": "4 C (1 at 1.94 and 3 at 2.08 Å) and 3 Ti at 2.87 Å [AlC₄ tetrahedron, angles 103 to 116°]", "Al2": "4 C (3 at 1.90 and 1 at 2.20 Å) and 3 Al at 2.64 Å [AlC₄ tetrahedron, uneven bonds, angles 100 to 117°]", "C1": "6 Ti at 2.23 Å", "C2": "5 Al (3 at 1.90, 1 at 1.94 and 1 at 2.20 Å)", "C3": "3 Al at 2.08 Å and 3 Ti at 2.26 Å"}, "lowest_mixture_of_other_formulas": [{"formula": "Al4C3", "space_group": "R-3m", "share_of_atoms": 0.636, "formation_energy_eV_per_atom": -0.22, "structure_is_from": "the Materials Project"}, {"formula": "TiC", "space_group": "Fm-3m", "share_of_atoms": 0.364, "formation_energy_eV_per_atom": -0.98, "structure_is_from": "the Materials Project"}], "energy_above_that_mixture_meV_per_atom": 74}, "structure": {"cell": {"a": 3.244, "c": 39.567}, "sites": [["Ti", "6c", 0, 0, 0.364], ["Al", "6c", 0, 0, 0.0856], ["Al", "6c", 0, 0, 0.1902], ["C", "3a", 0, 0, 0], ["C", "6c", 0, 0, 0.1345], ["C", "6c", 0, 0, 0.2706]], "relaxed_in": "r²SCAN", "before_relaxation": {"source": "a calculated one from the Alexandria database", "space_group": "R-3m", "cell": {"a": 3.257, "c": 39.734}, "sites": [["Ti", "6c", 0, 0, 0.3638], ["Al", "6c", 0, 0, 0.0853], ["Al", "6c", 0, 0, 0.1904], ["C", "3a", 0, 0, 0], ["C", "6c", 0, 0, 0.1344], ["C", "6c", 0, 0, 0.2707]]}}, "notes_on_the_results": {"notes": ["Through its 6 C, Ti shares edges with 9 Ti and 3 Al, and corners with 3 Ti (Ti–C–Ti 180°) and 3 Al. Through its 4 C, Al1 shares edges with 3 Ti, and corners with 3 Ti and 10 Al (Al–C–Al 100 to 180°). Through its 4 C, Al2 shares edges with 3 Al, and corners with 10 Al (Al–C–Al 100 to 180°).", "The relaxed crystal is itself among the listed phases, one built by analogy.", "No moments survive from a start with parallel spins.", "Its electrons could fill whole bands, but these overlap the next by at least 0.99 eV."]}, "run_times": {"relaxation_and_ground_state": ["The learned potential PET-MAD, first guess at the structure, which DFT may not use (11 atoms): 11 s on 4 vCPUs (Intel Xeon).", "r²SCAN single point, 2 runs (11 atoms): 8 s (100 k-points, spin-polarised) and 8 s (289 k-points, light settings) on 4 vCPUs (Intel Xeon 6975P-C).", "r²SCAN single point (11 atoms, 675 k-points): 3 s on one H100 GPU.", "r²SCAN single point (11 atoms, 289 k-points, spin-polarised, light settings): 4 s on 16 vCPUs (AMD EPYC).", "r²SCAN relaxation (11 atoms, 361 k-points, 6 steps): 6 s on 16 vCPUs (AMD EPYC).", "r²SCAN single point with band energies (11 atoms, 400 k-points, bands at 165 k-points): 26 s on 4 vCPUs (Intel Xeon Platinum 8175M).", "Together these used 6.2 vCPU-minutes and 3 s of an H100."]}}